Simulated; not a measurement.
{"formula": "ZrTa14W", "space_group": "Cmmm", "property": "Bader charges", "method": {"name": "r²SCAN, with Bader's analysis of the density", "program": "our DFT code", "known_error": "In our tests on over 100 crystals, our DFT code's and VASP's mean charges of an element differed by 0.01 e in the median, and by about 0.3 e at most, in perchlorates, where our DFT code's match a calculation with all the electrons."}, "notes": ["Sites are numbered by element in the order of the structure's list, and are given only where an element's atoms differ by 0.05 e or more.", "A Bader charge is not an oxidation state: in a salt it's usually smaller, and in an alloy it also counts how the atoms share the space.", "Our own script averages the atoms' charges, and gives any maximum of the density on a bond between two like atoms of a non-metal or metalloid to those atoms.", "Electrons between the atoms, as in an electride, count as an atom's unless the density has a maximum there.", "The values leave out spin–orbit coupling."], "values": {"mean_charges_e": {"Zr": 0.96, "Ta": 0.01, "W": -1.06}, "charges_of_unlike_sites_e": {"Ta1": 0.01, "Ta2": 0.04, "Ta3": 0.03, "Ta4": 0.0, "Ta5": -0.03, "Ta6": 0.03}, "mean_basin_volumes_Å3": {"Zr": 14.5, "Ta": 18.1, "W": 21.5}}, "structure": {"cell": {"a": 6.638, "b": 9.356, "c": 9.337}, "sites": [["Zr", "2a", 0, 0, 0], ["Ta", "2c", 0.5, 0, 0.5], ["Ta", "2d", 0, 0, 0.5], ["Ta", "4e", 0.25, 0.25, 0], ["Ta", "4f", 0.25, 0.25, 0.5], ["Ta", "8n", 0, 0.2468, 0.2516], ["Ta", "8o", 0.259, 0, 0.2495], ["W", "2b", 0.5, 0, 0]], "relaxed_in": "r²SCAN", "starting_structure": "a calculated one from the Alexandria database"}, "ground_state": {"method": "r²SCAN", "program": "our DFT code", "energy_above_hull_meV_per_atom": 54, "magnetic_order": "none"}, "run_times": {"this_property": ["Our DFT code, r²SCAN single point with Bader charges (16 atoms, 768 k-points): 66 s on 16 vCPUs (Intel Xeon)."]}}